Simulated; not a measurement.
{"formula": "MgAs2", "space_group": "I4_122", "property": "self-trapping of a carrier as a small polaron", "of": {"carrier": "electron"}, "method": {"name": "r²SCAN supercell at one k-point, searched from several distortions in PBEsol, with the carrier's self-interaction avoided by taking its energy from an orbital of the distorted, neutral cell and its forces from a run with a twentieth of it", "program": "VASP 6.6.1, with our DFT code for the permittivities", "known_error": "In 34 cases in oxides and halides, of which only three were free holes, it agreed with measurement on whether a carrier traps itself."}, "notes": ["A starting distortion around a single atom was calculated for Mg, and for no other element.", "The remaining notes are on the crystal's structure and ground state.", "The gap in r²SCAN is typically 20 to 30% too narrow, by our tests."], "caution": "The crystal's structure or ground state is in some doubt; see the notes after the results.", "structure": {"cell": {"a": 7.945, "c": 4.602}, "sites": [["Mg", "4a", 0, 0, 0], ["As", "8f", 0.4432, 0.25, 0.125]], "relaxed_in": "r²SCAN", "starting_structure": "a calculated one from the Alexandria database"}, "values": {"trapping_energy_eV": 0.0}, "ground_state": {"method": "r²SCAN", "program": "our DFT code", "energy_above_hull_meV_per_atom": 46, "magnetic_order": "none"}, "notes_on_the_results": {"notes": ["The supercell has 48 atoms, and its images lie 11.2 Å apart. In that cell, at one mean-value k-point, away from Γ, VASP relaxed two starting distortions with PBEsol, in which none bound the electron, and then the likeliest of them with r²SCAN. In r²SCAN, at that k-point, the undistorted cell's lowest empty orbital is 95% on As, counting only what lies within spheres about the atoms, which would miss much of it if it is s-like.", "No self-trapped electron was found. From the likeliest starting structure it spread too far to count as localised in both functionals, even when the forces that it exerts on the atoms were artificially increased. So the trapping energy is given as 0. A large polaron, wider than the cell, isn't ruled out.", "The remaining notes are on the crystal's structure and ground state.", "Only estimates put some other structures of this formula higher, so one may still be lower. They rest on stored DFT results in our DFT code's r²SCAN+rVV10, shifted by a fit to the scale of our DFT code's r²SCAN. Only the shift depends on structures that a learned potential relaxed."]}, "run_times": {"this_property": ["Our DFT code, r²SCAN single point (6 atoms, 81 k-points): 4 s on 4 vCPUs (AMD EPYC 9R45).", "Our DFT code, r²SCAN DFPT Γ-point phonons, permittivity and Born charges with their ground state (6 atoms, 160 k-points, 640-point k-mesh for the density and further k-points of its own for the field's response): 35 s on 16 vCPUs (AMD EPYC)."]}}